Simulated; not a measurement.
{"formula": "Fe4Al3B2", "space_group": "P4/mmm", "property": "vacancy", "of": {"defect": "Fe vacancy", "site": ["Fe", "4j", 0.3222, 0.3222, 0], "charge": 0}, "method": {"name": "r²SCAN supercell, relaxed in a fixed cell", "program": "dft", "known_error": "In 25 pure metals the vacancy's energy was 0.3 eV from the measured one on average and up to 1.1 eV off; no alloy or metallic compound was checked, and of magnetic compounds only two oxides, whose O vacancies were 0.3 and 0.9 eV too high."}, "notes": ["It is in an antiferromagnetic supercell of 72 atoms that repeats every 9.8 Å.", "In the compound the chemical potential of Fe is at most its element's, and wherever it is lower, the vacancy costs less by as much.", "An element's sites are numbered in the order in which the structure lists them.", "The remaining notes are on the crystal's structure and ground state.", "r²SCAN puts the magnetic metals Cr, Fe and Co too low in energy beside many of their compounds, so one that has been made can seem unstable, most of all where that element is among its competing phases.", "r²SCAN can give a metal moments that are too large, or that the real one lacks, and can choose the wrong order."], "values": {"formation_energy_with_its_atom_put_in_its_element_eV": 1.4, "the_same_with_no_atom_moved_eV": 1.58, "element_as": "ferromagnetic bcc Fe (space group Im-3m)", "change_of_net_moment_muB": 0.6}, "structure": {"cell": {"a": 8.059, "c": 2.789}, "sites": [["Fe", "4j", 0.3222, 0.3222, 0], ["Fe", "4l", 0.2608, 0, 0], ["Al", "1b", 0, 0, 0.5], ["Al", "1d", 0.5, 0.5, 0.5], ["Al", "4o", 0.1588, 0.5, 0.5], ["B", "4k", 0.1976, 0.1976, 0.5]], "relaxed_in": "r²SCAN", "starting_structure": "a guess, made by putting other elements into another crystal's structure, and relaxing or resizing it with learned potentials"}, "ground_state": {"method": "r²SCAN", "program": "dft", "energy_above_hull_meV_per_atom": 43, "magnetic_order": "antiferromagnetic"}, "notes_on_the_results": {"notes": ["Of the sites that DFT relaxed, the cheapest is Fe1.", "Relaxing moves the nearest atoms: 2 B by 0.05 Å inwards.", "A learned potential (PET-OMat) gave DFT its first guesses, and found no other low minimum by pushing the atoms around this vacancy. Also relaxed: Fe2, 0.64 eV higher (its largest move is Al's 0.06 Å). That comparison is only on the relaxation's coarser k-points."]}, "run_times": {"this_property": ["The learned potential PET-OMat, relaxations of a supercell with a vacancy (71 atoms, 2 defect positions): 35 s on 16 vCPUs (AMD EPYC).", "r²SCAN relaxation in a fixed cell, 3 runs (3×3×3 k-mesh, spin-polarised): from 81 s (72 atoms, 4 steps) to 91 s (71 atoms, 4 steps) on 16 vCPUs (AMD EPYC), summing to 4.3 min.", "r²SCAN single point, 5 runs (spin-polarised): from 13 s (36 atoms, 54 k-points) to 2.8 min (71 atoms, 192 k-points) on 16 vCPUs (AMD EPYC), summing to 6.3 min.", "Together these used 3.0 vCPU-hours.", "Its runs, timed or not, include those on the perfect crystal, but not any shared ones behind its element's energy."]}}